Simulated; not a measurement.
{"formula": "Ba2TiSnO6", "space_group": "Fm-3m", "property": "point defect", "of": {"defect": "Al on Sn's site"}, "method": {"name": "HSE06 supercell at one k-point, with the atoms held where r²SCAN left them after a search in PBEsol, and corrected for its size", "program": "VASP 6.6.1, with our DFT code for the band gap and the permittivities, and pydefect 0.10.1 for the correction"}, "notes": ["VASP then ran HSE06 on six of the defect's structures and on the perfect cell, with the atoms held. Those are the states that were stable in r²SCAN or might become so, and the hybrid hasn't tested any other charge. The valence-band top is the perfect cell's highest level, moved by r²SCAN's step from its k-point to the true top, and the gap of 4.5 eV is HSE06's by our DFT code. These values leave out spin–orbit coupling, which hardly changes the ground state's gap.", "This Al has no valence electron left to give once the defect's charge is −1, so at +1 the further holes are on the host's atoms. Only the nearest neighbours are listed, so longer bonds may be left out.", "In such a compound of Ti, HSE06's gap may be too wide as well as too narrow, and the levels' depths err with it.", "The remaining notes are on the crystal's structure and ground state.", "In a wide-gap oxide of Ti, V, Nb, Ta, Mo or W, the gap in r²SCAN is typically 0 to 15% below the measured edge of absorption, by our tests."], "caution": "Some of these results are doubtful; see the notes after them.", "structure": {"cell": {"a": 8.124}, "sites": [["Ba", "8c", 0.25, 0.25, 0.25], ["Ti", "4a", 0, 0, 0], ["Sn", "4b", 0.5, 0.5, 0.5], ["O", "24e", 0.2441, 0, 0]], "relaxed_in": "r²SCAN", "starting_structure": "a calculated one from the Alexandria database"}, "values": {"host_band_gap_eV": 4.48, "stable_charges": [2, 1, -1], "transition_levels": [{"charges": "+2/+1", "above_valence_band_eV": 0.28, "below_conduction_band_eV": 4.2}, {"charges": "+1/-1", "above_valence_band_eV": 1.04, "below_conduction_band_eV": 3.45}]}, "ground_state": {"method": "r²SCAN", "program": "our DFT code", "energy_above_hull_meV_per_atom": 0, "magnetic_order": "none"}, "notes_on_the_results": {"notes": ["Charges from +3 to −1 were calculated, in a supercell of 60 atoms whose images lie 9.9 Å apart. There, at one mean-value k-point, away from Γ, VASP relaxed 17 defect structures with PBEsol, and then, with r²SCAN, the best at each charge that the defect held. A relaxation stops, often at its first step in the second functional, once it is predicted to gain under 4 meV more in the first or 8 meV in the second, and that gain is counted. One that runs out of steps may have up to 50 meV left. The size correction (after Kumagai and Oba) uses a static permittivity of 30.", "As the Fermi level rises through the gap, the defect's charge goes from +2 to +1, then −1. (+2/+1) lies 0.28 eV above the valence-band top and 4.20 eV below the conduction-band bottom. (+1/−1) lies 1.04 eV above the valence-band top and 3.45 eV below the conduction-band bottom. It takes more than one electron at once (negative U), and there the charge 0 lies 0.32 eV higher.", "Counting from the valence-band top, the study from r²SCAN's energies, in the same gap, has (+3/+2) at 0.49 eV; (+2/+1) at 0.72 eV; (+1/−1) at 0.87 eV. Not all of that study's levels are settled.", "At a charge of −1, it has 6 O at 2.01 Å, where Sn had 6 O at 2.08 Å. At a charge of +1, it has 6 O at 1.81 to 2.10 Å, where Sn had 6 O at 2.08 Å, and lies 0.3 Å off the site, and 2 O atoms have moved 0.7 Å towards the defect's site, and two O have formed a bond of 1.55 Å. At a charge of +2, with one unpaired electron and 42% of the atoms' spin on one O, it has 6 O at 1.80 to 2.08 Å, where Sn had 6 O at 2.08 Å, and lies 0.4 Å off the site, and 2 O atoms have moved 0.7 to 0.8 Å towards the defect's site, and two O have formed a bond of 1.51 Å.", "At a charge of +2, HSE06 leaves a force of 1.7 eV/Å, net of any in the perfect cell, on an atom, so that state might gain up to some tenths of an eV by relaxing.", "That near the valence-band top, and at so high a charge, (+2/+1) may not lie in the gap at all, given the error of the correction for the cell's size."], "on_the_method": {"known_error": "Only two deep acceptors' levels were checked, which were 0.06 and 0.13 eV deeper than measured."}}, "run_times": {"this_property": ["Our DFT code, HSE06 single point (10 atoms, 4×4×4 k-mesh): 8 s on 16 vCPUs (AMD EPYC).", "Our DFT code, r²SCAN single point with band energies (10 atoms, 5×5×5 k-mesh, bands at 4 k-points): 8 s on 4 vCPUs (Intel Xeon).", "Our DFT code, r²SCAN DFPT Γ-point phonons, permittivity and Born charges with their ground state (10 atoms, 4×4×4 k-mesh, further k-points of its own for the field's response): 24 s on 4 vCPUs (AMD EPYC).", "pydefect, finite-size charge corrections, 28 runs: 1 to 3 s each on 4 vCPUs (AMD EPYC), summing to 49 s.", "Its runs, timed or not, include those on the perfect crystal, and the semilocal search for the defect's structures."]}}